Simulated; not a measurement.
{"formula": "Nb5Cu", "space_group": "P4/mmm", "property": "electric field gradients and quadrupole couplings", "method": {"name": "r²SCAN", "program": "dft", "known_error": "In our tests on 74 crystals, 83 quadrupole couplings of various elements lay typically 10% from the measured ones, and within 25% four times in five, though small ones can be far off."}, "notes": ["The gradients are for atoms at rest. Vzz is the tensor's principal value of largest size. A coupling is the size of eQVzz/h, for the isotope's tabulated quadrupole moment Q (Stone, IAEA, INDC(NDS)-0833, 2021). A site's number counts its element's sites in the structure's order."], "caution": "Some of these results are doubtful; see the notes after them.", "structure": {"cell": {"a": 3.329, "c": 9.186}, "sites": [["Nb", "1a", 0, 0, 0], ["Nb", "2g", 0, 0, 0.3472], ["Nb", "2h", 0.5, 0.5, 0.1773], ["Cu", "1d", 0.5, 0.5, 0.5]], "relaxed_in": "r²SCAN", "starting_structure": "a calculated one from the Alexandria database"}, "values": {"sites": {"Nb1": {"Vzz_1e21_V_per_m2": -0.23, "asymmetry": 0.0, "isotope": "93Nb", "quadrupole_coupling_size_MHz": 1.81, "highest_NQR_line_MHz": 0.301}, "Nb2": {"Vzz_1e21_V_per_m2": 9.04, "asymmetry": 0.0, "isotope": "93Nb", "quadrupole_coupling_size_MHz": 70.0, "highest_NQR_line_MHz": 11.7}, "Nb3": {"Vzz_1e21_V_per_m2": 1.77, "asymmetry": 0.0, "isotope": "93Nb", "quadrupole_coupling_size_MHz": 13.7, "highest_NQR_line_MHz": 2.28}, "Cu": {"Vzz_1e21_V_per_m2": 0.19, "asymmetry": 0.0, "Vzz_axis": "along c (towards a neighbouring Nb)", "isotope": "63Cu", "quadrupole_coupling_size_MHz": 1.01, "highest_NQR_line_MHz": 0.507}}}, "ground_state": {"method": "r²SCAN", "program": "dft", "energy_above_hull_meV_per_atom": 50, "magnetic_order": "none"}, "notes_on_the_results": {"notes": ["At Cu, a coarser mesh of k-points changes the gradient by 15%.", "By Löwdin's projections, Cu's d orbitals hold 9.60 electrons, and dxy + dx²−y² − (dxz + dyz)/2 − dz² is +0.04, with z along the axis of Vzz. These counts move charge from anions to cations, so they compare only between sites with like neighbours, and to about 0.03 electron. A positive imbalance makes Vzz more positive, but uneven p orbitals, which aren't counted, often outweigh it.", "At Nb1, Nb2 and Nb3, a coarser mesh of k-points may change the gradient by up to a quarter, or by 0.04 × 10²¹ V/m² where it is small."]}, "run_times": {"this_property": ["r²SCAN single point with electric field gradients (6 atoms, 3,888 k-points): 13 s on 16 vCPUs (AMD EPYC).", "r²SCAN single point with electric field gradients (6 atoms, 1,800 k-points): 20 s on 4 vCPUs (AMD EPYC).", "r²SCAN single point (6 atoms, 864 k-points): 15 s on 4 vCPUs (AMD EPYC).", "Together these used 5.8 vCPU-minutes."]}}